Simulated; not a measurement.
{"formula": "FeSb2O6", "space_group": "P4_2/mnm", "property": "magnetic moments under pressure", "method": {"name": "r²SCAN+U (U = 2.5 eV on Fe), from cells of slightly less and more volume with the shape and atoms relaxed, at 0 K", "program": "dft", "known_error": "In our tests of r²SCAN on three strongly magnetic metals, the net moment's fall with pressure was within 12% of the measured one in two of them, but three times too small in YFe₂, and in 29 crystals whose d ln m/d ln V was 1 or more, another meta-GGA found no magnetic order in half, and typically differed by a factor of two in the rest."}, "notes": ["The values leave out spin–orbit coupling.", "The remaining notes are on the crystal's structure and ground state.", "r²SCAN+U can choose the wrong magnetic order, or give one to a crystal that really has none."], "caution": "The crystal's structure or ground state is in some doubt; see the notes after the results.", "structure": {"cell": {"a": 4.688, "c": 9.388}, "sites": [["Fe", "2a", 0, 0, 0], ["Sb", "4e", 0, 0, 0.3322], ["O", "4f", 0.3119, 0.3119, 0], ["O", "8j", 0.2999, 0.2999, 0.3254]], "relaxed_in": "r²SCAN+U (U = 2.5 eV on Fe)", "starting_structure": "a calculated one from the Materials Project"}, "values": {"log_moment_slope_with_log_volume": 0.04, "hydrostatic_bulk_modulus_GPa": 194}, "ground_state": {"method": "r²SCAN+U", "program": "dft", "energy_above_hull_meV_per_atom": 0, "magnetic_order": "antiferromagnetic", "kind_of_order_is_decided_in_this_method": false}, "notes_on_the_results": {"notes": ["With 2% less and more volume (steps of 0.02 in ln V), and the shape and atoms relaxed, in the same magnetic order, the pressure changes by +4.07 and −3.69 GPa, which is a bulk modulus of 194 GPa. Each 1% of volume changes a by 0.40% and c by 0.20%.", "The integral of the spin density's size, which is 0.45 μB per atom, changes by −0.09% when squeezed and by +0.05% when stretched, so d ln m/d ln V is 0.04.", "The remaining notes are on the crystal's structure and ground state.", "The magnetic order is undecided, since the lowest states are too close to rank with confidence.", "The crystal comes out as a metal with its U, which suits insulators: a U favours moments, and an order of charges or orbitals that would open a gap can be missed."]}, "run_times": {"this_property": ["r²SCAN+U relaxation in a fixed cell, 6 runs (36 atoms, 224 k-points, spin-polarised): from 2.3 min (2 steps) to 4.5 min (5 steps) on 16 vCPUs (AMD EPYC), summing to 20 min."]}}